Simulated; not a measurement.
{"formula": "Cs2Rb2BeSb2", "space_group": "R-3m", "property": "effective masses", "method": {"name": "r²SCAN+rVV10 without spin–orbit coupling or phonons, as the bare bands' conductivity masses, averaged over each edge's carriers at 300 K", "program": "The DFT code and BoltzTraP2 26.3.1", "known_error": "We have no test on bands as narrow as its holes', whose masses depend strongly on the functional, and whose real carriers often hop as small polarons, while in our tests the electrons' masses of 12 semiconductors were 8% off HSE06's."}, "notes": ["A carrier's mass is the harmonic mean over directions.", "The distance to the next band is the least at one k-point, among the states within 0.1 eV of the edge.", "Spin–orbit coupling on its heavy atoms can change the masses markedly.", "Coordinates of k are in the reciprocal axes of the conventional cell.", "The remaining notes are on the crystal's structure and ground state.", "The gap in r²SCAN+rVV10 is typically 20 to 30% too narrow, by our tests."], "values": {"electron_mass_mₑ": 0.36, "electron_masses_by_direction_mₑ": {"in the ab plane": 0.42, "along c": 0.29}, "electron_density_of_states_mass_mₑ": 0.36, "effective_density_of_conduction_states_at_300_K_per_cm3": 5.3e+18, "conduction_bottom_at": "Γ", "distance_to_the_next_conduction_band_eV": 0.81, "hole_mass_mₑ": 3.2, "hole_masses_by_direction_mₑ": {"in the ab plane": 2.3, "along c": 13}, "hole_density_of_states_mass_mₑ": 7.6, "effective_density_of_valence_states_at_300_K_per_cm3": 5.3e+20, "valence_top_at": "zone-boundary point k = (0.5, 0, 0.5)", "distance_to_the_next_valence_band_eV": 0.03}, "structure": {"cell": {"a": 6.311, "c": 28.237}, "sites": [["Cs", "6c", 0, 0, 0.3653], ["Rb", "6c", 0, 0, 0.2087], ["Be", "3a", 0, 0, 0], ["Sb", "6c", 0, 0, 0.0804]], "relaxed_in": "r²SCAN+rVV10", "starting_structure": "a calculated one from the Open Quantum Materials Database"}, "ground_state": {"method": "r²SCAN+rVV10", "program": "dft", "energy_above_hull_meV_per_atom": 6, "magnetic_order": "none"}, "run_times": {"this_property": ["r²SCAN+rVV10 single point with band energies, 2 runs (7 atoms, 32 k-points): 13 s (bands at 41 k-points) and 14 s (bands at 28 k-points) on 4 vCPUs (Intel Xeon).", "r²SCAN+rVV10 single point with band energies, 4 runs (7 atoms, 32 k-points): from 8 s (bands at 175 k-points) to 19 s (bands at 320 k-points) on 16 vCPUs (Intel Xeon), summing to 52 s.", "BoltzTraP2, band interpolation and Boltzmann transport (7 atoms, 4 bands, 351 irreducible k-points): 11 s on 4 vCPUs (AMD EPYC).", "Together these used 16 vCPU-minutes."]}}